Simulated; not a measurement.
{"formula": "C8H9NO6", "space_group": "P-1", "property": "band gap", "method": {"name": "HSE06, without phonons or spin–orbit coupling, but for the values that name the coupling", "program": "dft", "known_error": ""}, "notes": ["Coordinates of k are in the reciprocal axes of the conventional cell."], "structure": {"cell": {"a": 5.784, "b": 6.619, "c": 12.403, "alpha": 75.63, "beta": 80.53, "gamma": 68.13}, "sites": [["C", "2i", 0.0166, 0.2907, 0.359], ["C", "2i", 0.0348, 0.4801, 0.2816], ["C", "2i", 0.146, 0.2109, 0.453], ["C", "2i", 0.184, 0.766, 0.9588], ["C", "2i", 0.1855, 0.5817, 0.3019], ["C", "2i", 0.302, 0.3174, 0.4727], ["C", "2i", 0.4315, 0.964, 0.811], ["C", "2i", 0.4419, 0.7587, 0.9035], ["H", "2i", 0.0668, 0.4534, 0.7923], ["H", "2i", 0.1007, 0.7922, 0.6573], ["H", "2i", 0.1278, 0.2364, 0.0701], ["H", "2i", 0.1374, 0.0646, 0.5136], ["H", "2i", 0.2125, 0.7274, 0.2472], ["H", "2i", 0.3811, 0.0869, 0.6541], ["H", "2i", 0.4212, 0.5832, 0.4095], ["H", "2i", 0.4852, 0.1958, 0.9545], ["H", "2i", 0.5169, 0.6142, 0.864], ["O", "2i", 0.0368, 0.7642, 0.8893], ["O", "2i", 0.1309, 0.7701, 0.0571], ["O", "2i", 0.361, 0.9573, 0.7177], ["O", "2i", 0.3967, 0.2701, 0.0167], ["O", "2i", 0.429, 0.2565, 0.5572], ["O", "2i", 0.4942, 0.1121, 0.825], ["N", "2i", 0.3145, 0.4993, 0.394]], "relaxed_in": "r²SCAN+rVV10", "starting_structure": "a measured one from the Crystallography Open Database"}, "values": {"band_gap_eV": 3.83, "gap_type": "indirect", "valence_top_at": "zone-boundary point k = (0, 0.5, 0)", "conduction_bottom_at": "zone-boundary point k = (0.5, 0, 0.5)", "least_direct_gap_eV": 3.88, "least_direct_gap_at": "zone-boundary point k = (0.5, 0, 0.5)", "band_gap_with_spin_orbit_eV": 3.83}, "ground_state": {"method": "r²SCAN+rVV10", "program": "dft", "energy_above_hull_meV_per_atom": 171, "band_gap_eV": 3.02, "magnetic_order": "none"}, "notes_on_the_results": {"notes": ["Spin–orbit coupling doesn't change the gap in r²SCAN on this structure, and so is taken not to change HSE06's.", "The remaining notes are on the crystal's structure and ground state.", "Its volume ends 8% smaller than in the measured structure from which it began. The calculation leaves out thermal and zero-point expansion."]}, "run_times": {"this_property": ["HSE06 single point with band energies (48 atoms, 18 k-points, bands at 6 k-points): 22 s on 16 vCPUs (AMD EPYC).", "r²SCAN single point, 2 runs (48 atoms): 8 s (24 k-points) and 17 s (120 k-points) on 16 vCPUs.", "r²SCAN single point with band energies, 3 runs (48 atoms, 24 k-points): from 6 s (bands at 15 k-points) to 17 s (bands at 114 k-points) on 16 vCPUs (AMD EPYC), summing to 35 s.", "r²SCAN+SOC single point with band energies (48 atoms, 24 k-points, with a search for the band edges over many further k-points): 24 s on 16 vCPUs (AMD EPYC).", "Together these used 28 vCPU-minutes.", "Of these, the runs added for a study of the band edges with spin–orbit coupling (methods run: r²SCAN, r²SCAN+SOC) used 22 vCPU-minutes.", "A calculation may also rest on runs that weren't added for it."]}}